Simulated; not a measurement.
{"formula": "Cs3Re2NCl10", "space_group": "I4/mmm", "property": "electric field gradients and quadrupole couplings", "method": {"name": "r²SCAN+rVV10", "program": "dft", "known_error": "In our tests on 74 crystals, none a known magnet or with a U, 83 quadrupole couplings lay typically 10% from the measured ones, but small ones can be far off, and in four salts with nearly degenerate d orbitals Fe's Mössbauer splittings were mostly 1.6 to 3 times too large."}, "notes": ["The gradients are for atoms at rest. Vzz is the tensor's principal value of largest size. A coupling is the size of eQVzz/h, for the isotope's tabulated quadrupole moment Q (Stone, IAEA, INDC(NDS)-0833, 2021). A site's number counts its element's sites in the structure's order. The gradients are calculated with harder PAW data than usual, which can change the gradients at elements other than Re by about a tenth.", "Spin–orbit coupling is left out, which can move the gradients at and beside Re. In our tests it moved some heavy elements' by next to nothing, and Bi's in Bi₂Se₃ by over half.", "The gradients are those of the magnetic state, whose order, uneven filling of the orbitals or slight distortion can give a site a gradient or an asymmetry that the structure's symmetry forbids. Where it makes a site's atoms differ, the largest is given. An NQR line leaves out the hyperfine field of that order, which would split it.", "The remaining notes are on the crystal's structure and ground state.", "Without a U, the gap in r²SCAN+rVV10 of a compound with moments on an open d shell can be several times too narrow.", "With spin–orbit coupling a gap in r²SCAN+rVV10 is usually too narrow, so it needn't be nearer the real one than the gap without.", "The magnetic orders were compared without spin–orbit coupling, which is strong on Re, and can change which is lowest.", "r²SCAN+rVV10 can choose the wrong magnetic order, or give one to a crystal that really has none."], "caution": "The crystal's structure or ground state is in some doubt; see the notes after the results.", "values": {"sites": {"Cs1": {"Vzz_1e21_V_per_m2": 4.07, "asymmetry": 0.0, "isotope": "133Cs", "quadrupole_coupling_size_MHz": 0.338, "highest_NQR_line_MHz": 0.072}, "Cs2": {"Vzz_1e21_V_per_m2": -0.102, "asymmetry": 0.42, "isotope": "133Cs", "quadrupole_coupling_size_MHz": 0.0085, "highest_NQR_line_MHz": 0.0018}, "Re": {"Vzz_1e21_V_per_m2": -20.4, "asymmetry": 0.0, "Vzz_axis": "along c (towards a neighbouring N)", "isotope": "187Re", "quadrupole_coupling_size_MHz": 955, "highest_NQR_line_MHz": 286}, "N": {"Vzz_1e21_V_per_m2": -5.3, "asymmetry": 0.0, "isotope": "14N", "quadrupole_coupling_size_MHz": 2.62, "highest_NQR_line_MHz": 1.97}, "Cl1": {"Vzz_1e21_V_per_m2": 10.7, "asymmetry": 0.0, "isotope": "35Cl", "quadrupole_coupling_size_MHz": 21.2, "highest_NQR_line_MHz": 10.6}, "Cl2": {"Vzz_1e21_V_per_m2": 16.2, "asymmetry": 0.01, "isotope": "35Cl", "quadrupole_coupling_size_MHz": 32.0, "highest_NQR_line_MHz": 16.0}}}, "structure": {"cell": {"a": 7.367, "c": 17.412}, "sites": [["Cs", "2a", 0, 0, 0], ["Cs", "4d", 0, 0.5, 0.25], ["Re", "4e", 0, 0, 0.3969], ["N", "2b", 0, 0, 0.5], ["Cl", "4e", 0, 0, 0.2551], ["Cl", "16m", 0.2258, 0.2258, 0.3893]], "relaxed_in": "r²SCAN+rVV10", "starting_structure": "a calculated one, made by putting other elements into a structure from the Materials Project or the Crystallography Open Database and relaxing it with the learned potential PET-OMat"}, "ground_state": {"method": "r²SCAN+rVV10", "program": "dft", "energy_above_hull_meV_per_atom": 14, "magnetic_order": "antiferromagnetic"}, "notes_on_the_results": {"notes": ["By Löwdin's projections, Re's d orbitals hold 5.19 electrons, and dxy + dx²−y² − (dxz + dyz)/2 − dz² is +0.11, with z along the axis of Vzz. These counts move charge from anions to cations, so they compare only between sites with like neighbours, and to about 0.03 electron. A positive imbalance makes Vzz more positive, but uneven p orbitals, which aren't counted, often outweigh it.", "The remaining notes are on the crystal's structure and ground state.", "The ground state's band edges weren't searched for again with spin–orbit coupling, so its gap with that may be too wide."]}, "run_times": {"this_property": ["r²SCAN+rVV10 single point with electric field gradients (32 atoms, 64 k-points, spin-polarised, 800 eV cutoff): 4.0 min on 16 vCPUs (Intel Xeon).", "r²SCAN+rVV10 single point (32 atoms, 64 k-points, spin-polarised): 80 s on 16 vCPUs (Intel Xeon).", "Together these used 85 vCPU-minutes."]}}